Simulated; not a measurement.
{"series": "The ions of Hf(NCO)ₙ, in the gas", "what_changes": "the number of NCO ligands, n", "about": "These values are gathered from the members' own records, and the series may have further members that aren't given here. A pair of members is compared in the methods that have both. The methods disagree on it if two put it in opposite orders, each by more than any stated margin, and it's otherwise too close to tell if one is within that margin. Signs are counted likewise. A percentage is null where the mean size is within the margin. Agreement between methods doesn't show that they're right.", "quantities": [{"quantity": "the vertical ionisation energy, in eV", "methods_and_checks": ["Single points in PySCF, in a triple-zeta basis with diffuse functions (quadruple zeta for CCSD(T)), on ωB97X-D3(BJ) structures, with a shared spin–orbit shift and, unless the value is vertical, zero-point energy. A member may never have been made. The check that follows covers only the members that are marked as within it. On 24 measured vertical ionisation energies of transition metals' compounds (d⁰ and d¹⁰ halides and oxides, metallocenes and two carbonyls), ωB97M-V is off by a mean of 0.22 eV (2.3%), which passes the limit of 5% that was set beforehand, as do its trends."], "members": [{"member": "Hf(NCO)", "note": "In ωB97M-V, Hf(NCO)⁺ at the neutral's structure is a mixture of spins (⟨S²⟩ is 0.37, against 0.00 for a pure singlet), and no energy is corrected for that.", "ωB97M-V": 6.95, "PBE0-D3(BJ)": 6.89, "r²SCAN-D4": 6.79, "B2GP-PLYP-D3(BJ)": 6.93, "CCSD(T)": 7.02}, {"member": "Hf(NCO)2", "ωB97M-V": 7.77, "PBE0-D3(BJ)": 7.56, "r²SCAN-D4": 7.55, "B2GP-PLYP-D3(BJ)": 7.59, "CCSD(T)": 7.76}, {"member": "Hf(NCO)3", "ωB97M-V": 7.62, "PBE0-D3(BJ)": 7.64, "r²SCAN-D4": 7.65, "B2GP-PLYP-D3(BJ)": 7.57}, {"member": "Hf(NCO)4", "ωB97M-V": 11.18, "PBE0-D3(BJ)": 10.61, "r²SCAN-D4": 10.09, "B2GP-PLYP-D3(BJ)": 10.92}], "agreement": {"margin": 0.05, "all methods": {"on_each_member's_sign": {"agree": 4, "disagree": 0}, "on_each_pair's_order": {"agree": 5, "disagree": 1}}, "PBE0-D3(BJ) against ωB97M-V": {"on_each_member's_sign": {"agree": 4, "disagree": 0}, "on_each_pair's_order": {"agree": 5, "disagree": 1}, "mean_difference": -0.205, "mean_absolute_difference_as_percent_of_the_mean_size": 2.6, "mean_absolute_difference_in_changes_between_members_as_percent_of_their_mean_size": 15.0}, "r²SCAN-D4 against ωB97M-V": {"on_each_member's_sign": {"agree": 4, "disagree": 0}, "on_each_pair's_order": {"agree": 5, "disagree": 1}, "mean_difference": -0.36, "mean_absolute_difference_as_percent_of_the_mean_size": 4.5, "mean_absolute_difference_in_changes_between_members_as_percent_of_their_mean_size": 26.6}, "B2GP-PLYP-D3(BJ) against ωB97M-V": {"on_each_member's_sign": {"agree": 4, "disagree": 0}, "on_each_pair's_order": {"agree": 5, "disagree": 0, "too_close_to_tell": 1}, "mean_difference": -0.127, "mean_absolute_difference_as_percent_of_the_mean_size": 1.5, "mean_absolute_difference_in_changes_between_members_as_percent_of_their_mean_size": 6.6}, "CCSD(T) against ωB97M-V": {"on_each_member's_sign": {"agree": 2, "disagree": 0}, "on_each_pair's_order": {"agree": 1, "disagree": 0}, "mean_difference": 0.03, "mean_absolute_difference_as_percent_of_the_mean_size": 0.5, "mean_absolute_difference_in_changes_between_members_as_percent_of_their_mean_size": 9.8}}}, {"quantity": "the adiabatic ionisation energy, in eV", "methods_and_checks": ["Single points in PySCF, in a triple-zeta basis with diffuse functions (quadruple zeta for CCSD(T)), on ωB97X-D3(BJ) structures, with a shared spin–orbit shift and, unless the value is vertical, zero-point energy. A member may never have been made. Each ion has the lowest form that any start reached. Other isomers weren't searched for, and may lie lower. The check that follows covers only the members that are marked as within it. On 23 measured adiabatic ionisation energies of transition metals' compounds (small oxides, carbonyls, Cp compounds and three monofluorides), ωB97M-V is off by a mean of 0.22 eV (2.9%), which passes the limit of 5% that was set beforehand, as do its trends."], "members": [{"member": "Hf(NCO)", "note": "In ωB97M-V, Hf(NCO)⁺ is a mixture of spins (⟨S²⟩ is 0.25, against 0.00 for a pure singlet), and no energy is corrected for that.", "ωB97M-V": 6.7, "PBE0-D3(BJ)": 6.65, "r²SCAN-D4": 6.59, "B2GP-PLYP-D3(BJ)": 6.7, "CCSD(T)": 6.78}, {"member": "Hf(NCO)2", "ωB97M-V": 7.2, "PBE0-D3(BJ)": 6.94, "r²SCAN-D4": 6.87, "B2GP-PLYP-D3(BJ)": 7.06, "CCSD(T)": 7.27}, {"member": "Hf(NCO)3", "ωB97M-V": 7.18, "PBE0-D3(BJ)": 7.16, "r²SCAN-D4": 7.18, "B2GP-PLYP-D3(BJ)": 7.17}, {"member": "Hf(NCO)4", "note": "In r²SCAN-D4 the adiabatic ionisation energy is above the vertical one, by up to 0.25 eV in electronic energy, which a method's own lowest structures and states couldn't give. These are single points on ωB97X-D3(BJ)'s, so at least one of the two values is poor there.", "ωB97M-V": 10.77, "PBE0-D3(BJ)": 10.53, "r²SCAN-D4": 10.32, "B2GP-PLYP-D3(BJ)": 10.76}], "agreement": {"margin": 0.05, "all methods": {"on_each_member's_sign": {"agree": 4, "disagree": 0}, "on_each_pair's_order": {"agree": 5, "disagree": 0, "too_close_to_tell": 1}}, "PBE0-D3(BJ) against ωB97M-V": {"on_each_member's_sign": {"agree": 4, "disagree": 0}, "on_each_pair's_order": {"agree": 5, "disagree": 0, "too_close_to_tell": 1}, "mean_difference": -0.142, "mean_absolute_difference_as_percent_of_the_mean_size": 1.8, "mean_absolute_difference_in_changes_between_members_as_percent_of_their_mean_size": 7.4}, "r²SCAN-D4 against ωB97M-V": {"on_each_member's_sign": {"agree": 4, "disagree": 0}, "on_each_pair's_order": {"agree": 5, "disagree": 0, "too_close_to_tell": 1}, "mean_difference": -0.222, "mean_absolute_difference_as_percent_of_the_mean_size": 2.8, "mean_absolute_difference_in_changes_between_members_as_percent_of_their_mean_size": 12.8}, "B2GP-PLYP-D3(BJ) against ωB97M-V": {"on_each_member's_sign": {"agree": 4, "disagree": 0}, "on_each_pair's_order": {"agree": 5, "disagree": 0, "too_close_to_tell": 1}, "mean_difference": -0.04, "mean_absolute_difference_as_percent_of_the_mean_size": 0.5, "mean_absolute_difference_in_changes_between_members_as_percent_of_their_mean_size": 3.4}, "CCSD(T) against ωB97M-V": {"on_each_member's_sign": {"agree": 2, "disagree": 0}, "on_each_pair's_order": {"agree": 1, "disagree": 0}, "mean_difference": 0.075, "mean_absolute_difference_as_percent_of_the_mean_size": 1.1, "mean_absolute_difference_in_changes_between_members_as_percent_of_their_mean_size": 2.0}}}, {"quantity": "the adiabatic electron affinity, in eV", "methods_and_checks": ["Single points in PySCF, in a triple-zeta basis with diffuse functions (quadruple zeta for CCSD(T)), on ωB97X-D3(BJ) structures, with a shared spin–orbit shift and, unless the value is vertical, zero-point energy. A member may never have been made. Each ion has the lowest form that any start reached. Other isomers weren't searched for, and may lie lower. The check that follows covers only the members that are marked as within it. On 36 measured adiabatic electron affinities of transition metals' compounds (mostly oxides and carbonyls, with only two halides), ωB97M-V is off by a mean of 0.20 eV (9.8%), which passes the limit of 12% that was set beforehand, as do its trends."], "members": [{"member": "Hf(NCO)", "ωB97M-V": 0.42, "PBE0-D3(BJ)": 0.61, "r²SCAN-D4": 0.69, "B2GP-PLYP-D3(BJ)": 0.46, "CCSD(T)": 0.52}, {"member": "Hf(NCO)2", "ωB97M-V": 1.25, "PBE0-D3(BJ)": 1.25, "r²SCAN-D4": 1.22, "B2GP-PLYP-D3(BJ)": 1.29, "CCSD(T)": 1.29}, {"member": "Hf(NCO)3", "ωB97M-V": 1.44, "PBE0-D3(BJ)": 1.3, "r²SCAN-D4": 1.2, "B2GP-PLYP-D3(BJ)": 1.45}, {"member": "Hf(NCO)4", "ωB97M-V": 1.23, "PBE0-D3(BJ)": 1.2, "r²SCAN-D4": 1.2, "B2GP-PLYP-D3(BJ)": 1.2}], "agreement": {"margin": 0.05, "all methods": {"on_each_member's_sign": {"agree": 4, "disagree": 0}, "on_each_pair's_order": {"agree": 3, "disagree": 0, "too_close_to_tell": 3}}, "PBE0-D3(BJ) against ωB97M-V": {"on_each_member's_sign": {"agree": 4, "disagree": 0}, "on_each_pair's_order": {"agree": 4, "disagree": 0, "too_close_to_tell": 2}, "mean_difference": 0.005, "mean_absolute_difference_as_percent_of_the_mean_size": 8.3, "mean_absolute_difference_in_changes_between_members_as_percent_of_their_mean_size": 33.1}, "r²SCAN-D4 against ωB97M-V": {"on_each_member's_sign": {"agree": 4, "disagree": 0}, "on_each_pair's_order": {"agree": 3, "disagree": 0, "too_close_to_tell": 3}, "mean_difference": -0.0075, "mean_absolute_difference_as_percent_of_the_mean_size": 13.1, "mean_absolute_difference_in_changes_between_members_as_percent_of_their_mean_size": 49.7}, "B2GP-PLYP-D3(BJ) against ωB97M-V": {"on_each_member's_sign": {"agree": 4, "disagree": 0}, "on_each_pair's_order": {"agree": 5, "disagree": 0, "too_close_to_tell": 1}, "mean_difference": 0.015, "mean_absolute_difference_as_percent_of_the_mean_size": 2.8, "mean_absolute_difference_in_changes_between_members_as_percent_of_their_mean_size": 7.8}, "CCSD(T) against ωB97M-V": {"on_each_member's_sign": {"agree": 2, "disagree": 0}, "on_each_pair's_order": {"agree": 1, "disagree": 0}, "mean_difference": 0.07, "mean_absolute_difference_as_percent_of_the_mean_size": 8.4, "mean_absolute_difference_in_changes_between_members_as_percent_of_their_mean_size": 7.2}}}, {"quantity": "the peak of the total cross section for ionisation by electrons, in Å²", "methods_and_checks": ["The binary-encounter-Bethe (BEB) model, on PySCF's Hartree–Fock orbitals with its threshold moved to DFT's ionisation energy, or on G₀W₀'s levels from ωB97X-D3(BJ). Both have core potentials beyond Ne. On 1 measured peak cross section of a transition metal's compound, BEB on Hartree–Fock's levels is off by 0.30 Å² (2.0%), but that is too few to judge."], "members": [{"member": "Hf(NCO)", "BEB on Hartree–Fock's levels": 9.96, "BEB on G₀W₀'s levels": 11.0}, {"member": "Hf(NCO)2", "BEB on Hartree–Fock's levels": 12.5, "BEB on G₀W₀'s levels": 14.3}, {"member": "Hf(NCO)3", "BEB on Hartree–Fock's levels": 15.5, "BEB on G₀W₀'s levels": 18.0}, {"member": "Hf(NCO)4", "BEB on Hartree–Fock's levels": 18.8, "BEB on G₀W₀'s levels": 21.6}], "agreement": {"BEB on G₀W₀'s levels against BEB on Hartree–Fock's levels": {"on_each_member's_sign": {"agree": 4, "disagree": 0}, "on_each_pair's_order": {"agree": 6, "disagree": 0}, "mean_difference": 2.04, "mean_absolute_difference_as_percent_of_the_mean_size": 14.3, "mean_absolute_difference_in_changes_between_members_as_percent_of_their_mean_size": 20.3}}}, {"quantity": "the mean static electronic polarisability, in Å³", "methods_and_checks": ["ωB97M-V without its VV10 term, in PySCF, with all electrons in x2c-TZVPPall and diffuse functions. The polarisability is the electronic part alone, from the dipole in small static fields. The check that follows covers only the members that are marked as within it. On 16 measured polarisabilities (of hydrides, halides, three metallocenes and OsO4), ωB97M-V is off by a mean of 0.31 Å³ (3.6%), which passes the limit of 6% that was set beforehand, as do its trends."], "members": [{"member": "Hf(NCO)", "ωB97M-V": 16.1}, {"member": "Hf(NCO)2", "ωB97M-V": 16.7}, {"member": "Hf(NCO)3", "ωB97M-V": 17.4}, {"member": "Hf(NCO)4", "ωB97M-V": 19.9}]}]}